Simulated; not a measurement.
{"formula": "BeI2", "space_group": "Ibam", "property": "point defect", "of": {"defect": "interstitial H"}, "method": {"name": "r²SCAN+rVV10 supercell at one k-point, searched from several starting structures in PBEsol, corrected for its size, and set against HSE06's band edges", "program": "VASP 6.6.1, with our DFT code for the band edges and the permittivity, and pydefect 0.10.1 for the correction", "known_error": "Hydrogen's levels were 0.07 eV from measured ones on average in eight semiconductors, though in wide gaps it came out deep where a shallow state is also seen; formation energies were 0.5 eV off for Schottky and Frenkel pairs, nearly all in halides, and a like calculation of neutral oxygen vacancies was 0.8 eV off."}, "notes": ["Charges from +1 to −1 were calculated, in a supercell of 48 atoms whose images lie 12.0 Å apart. There, at one mean-value k-point, away from Γ, VASP relaxed ten defect structures with PBEsol, and then, with r²SCAN+rVV10, the best at each charge that the defect held. A relaxation stops, often at its first step in the second functional, once it is predicted to gain under 4 meV more in the first or 8 meV in the second, and that gain is counted. One that runs out of steps may have up to 50 meV left. The size correction (after Kumagai and Oba) uses a static permittivity of 4.0 to 6.1 by axis.", "The remaining notes are on the crystal's structure and ground state.", "A real form can lie above another if it is made at high pressure or temperature. DFT can also misrank two forms, as r²SCAN puts rutile above anatase, and hcp Co above bcc.", "The gap of a halide in r²SCAN+rVV10 is typically 25 to 35% too narrow, by our tests.", "With spin–orbit coupling a gap in r²SCAN+rVV10 is usually too narrow, so it needn't be nearer the real one than the gap without."], "caution": "Some of these results are doubtful; see the notes after them.", "structure": {"cell": {"a": 5.985, "b": 11.329, "c": 6.01}, "sites": [["Be", "4a", 0, 0, 0.25], ["I", "8j", 0.224, 0.1186, 0]], "relaxed_in": "r²SCAN+rVV10", "starting_structure": "a measured one from the Crystallography Open Database"}, "values": {"host_band_gap_eV": 4.78, "stable_charges": [1, -1], "transition_levels": [{"charges": "+1/-1", "above_valence_band_eV": 1.62, "below_conduction_band_eV": 3.16}], "formation_energy_with_fermi_level_at_valence_band_top_eV": {"+1": 0.66, "0": 2.92, "-1": 3.9}, "formation_energy_with_fermi_level_in_mid_gap_eV": 1.51, "growth_for_these_energies": {"favours_the_defect": "most", "chemical_potentials_from_elements_at_0_K_eV": {"H": -0.71}, "in_equilibrium_with": ["H₂ gas at 1000 K and 1 bar"]}}, "ground_state": {"method": "r²SCAN+rVV10", "program": "our DFT code", "energy_above_hull_meV_per_atom": 13, "magnetic_order": "none"}, "notes_on_the_results": {"notes": ["Aligned by the mean electrostatic potential, HSE06's valence-band top lies 0.38 eV below r²SCAN+rVV10's, and its conduction-band bottom 0.19 eV above r²SCAN+rVV10's, whose gap is 4.21 eV with the supercell's settings. These values leave out spin–orbit coupling, which narrows the ground state's gap by 0.34 eV. Unless it is said below, a deep level stays put while those edges move, so its depth changes by that edge's shift.", "The level (+1/−1) takes more than one electron at once (negative U), and there the charge 0 lies 0.64 eV higher.", "At a charge of +1, it has 1 I at 1.72 Å. At a charge of −1, it has 2 Be at 1.43 Å, and 2 Be atoms have moved 1.1 to 1.2 Å towards it.", "H₂ is taken as no richer than at 1000 K and 1 bar, and all else is at 0 K. Steam and hydrogen's other gaseous compounds are counted only as solids at 0 K, so in a crystal that hydrogen reduces easily the true formation energy is higher. With the Fermi level less than 0.88 eV below the conduction-band bottom its energy is below zero, so it would form until it had pushed the Fermi level back.", "Only the nearest neighbours are listed, so longer bonds may be left out. HSE06 often makes so wide a gap too narrow, by a few tenths of an eV or, in the widest, by over 2 eV, so levels may lie further from one edge or both than is given, and one just inside the true gap may be missed. The edges' error also passes into the formation energies of charged states, and of those with a shallow or localised carrier.", "The remaining notes are on the crystal's structure and ground state.", "The crystal lies 13 meV per atom above another structure of this formula, a measured one (COD 1526855) in space group I4_1/acd."]}, "run_times": {"this_property": ["Our DFT code, r²SCAN single point, 2 runs (6 atoms): 6 s (48 k-points) and 10 s (200 k-points) on 4 vCPUs (AMD EPYC).", "Our DFT code, r²SCAN single point with band energies, 3 runs (6 atoms, 48 k-points): from 6 s (bands at 11 k-points) to 11 s (bands at 77 k-points) on 4 vCPUs (AMD EPYC), summing to 24 s.", "Our DFT code, HSE06 single point with band energies (6 atoms, 32 k-points, bands at 4 k-points): 47 s on 16 vCPUs (Intel Xeon).", "Our DFT code, r²SCAN single point with band energies (6 atoms, 5×5×5 k-mesh, bands at 4 k-points): 6 s on 4 vCPUs (Intel Xeon).", "Our DFT code, r²SCAN DFPT Γ-point phonons, permittivity and Born charges with their ground state (6 atoms, 48 k-points, further k-points of its own for the field's response): 17 s on 16 vCPUs (Intel Xeon).", "pydefect, finite-size charge corrections, 10 runs: 1 to 2 s each on 4 vCPUs (AMD EPYC), summing to 18 s.", "Its runs, timed or not, include those on the perfect crystal, and any on an element, but not those behind its hull of competing phases."]}}